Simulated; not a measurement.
{"series": "insertion in a surface bond, as the site's atoms change (reaction: SiCl₂(g) + Cl* → SiCl₃*; crystal: Ge; face: (001)-2×1; cover of the other sites: Cl)", "what_changes": "the site's atoms", "about": "These values are gathered from the members' own records, and the series may have further members that aren't given here. A pair of members is compared in the methods that have both. The methods disagree on it if two put it in opposite orders, each by more than any stated margin, and it's otherwise too close to tell if one is within that margin. Signs are counted likewise. A percentage is null where the mean size is within the margin. Agreement between methods doesn't show that they're right.", "quantities": [{"quantity": "the largest rise on the whole way from the reactants to the products, any desorption included, in eV", "methods_and_checks": ["Plane-wave PAW DFT on slabs in the DFT code, with no zero-point terms. A learned potential proposed the structures, r²SCAN+rVV10 converged them, and any other method is a single point on those. This sort of step hasn't been checked against measurements. Where 17 of our saddles' energies from the gas were set against experiments, mostly for small molecules on silicon and metals, r²SCAN+rVV10 was off by 0.38 eV on average (70% of their mean size), and too low in 16. On the same structures the error was 0.30 eV (55%) in rev-vdW-DF2, 0.28 eV (51%) in RPBE. RPBE has no dispersion term, so can put a state that dispersion binds, as it does a large adsorbed molecule, far too high. The methods' agreement is therefore also counted without it. A value “on a cluster” is a hybrid's on the slab, corrected to the named method on a cluster that is cut from it, and so isn't independent of that hybrid's."], "members": [{"member": "at a surface Ge atom", "r²SCAN+rVV10": 0.09, "CCSD(T) on a cluster": 0.27, "HSE06-D3(BJ)": 0.09, "rev-vdW-DF2": 0.11, "RPBE": 0.66, "ωB97M-V": 0.24}, {"member": "at a surface Sn atom next to Ge", "note": "No saddle was found.", "r²SCAN+rVV10": 0.0}]}, {"quantity": "the reaction energy, in eV", "methods_and_checks": ["Plane-wave PAW DFT on slabs in the DFT code, with no zero-point terms. A learned potential proposed the structures, r²SCAN+rVV10 converged them, and any other method is a single point on those. This sort of step hasn't been checked against measurements. Where 17 of our saddles' energies from the gas were set against experiments, mostly for small molecules on silicon and metals, r²SCAN+rVV10 was off by 0.38 eV on average (70% of their mean size), and too low in 16. On the same structures the error was 0.30 eV (55%) in rev-vdW-DF2, 0.28 eV (51%) in RPBE. RPBE has no dispersion term, so can put a state that dispersion binds, as it does a large adsorbed molecule, far too high. The methods' agreement is therefore also counted without it. A value “on a cluster” is a hybrid's on the slab, corrected to the named method on a cluster that is cut from it, and so isn't independent of that hybrid's."], "members": [{"member": "at a surface Ge atom", "r²SCAN+rVV10": -2.24, "CCSD(T) on a cluster": -2.23, "HSE06-D3(BJ)": -2.29, "rev-vdW-DF2": -1.81, "RPBE": -0.84, "ωB97M-V": -2.1}, {"member": "at a surface Sn atom next to Ge", "r²SCAN+rVV10": -2.2, "CCSD(T) on a cluster": -2.12, "HSE06-D3(BJ)": -2.25, "rev-vdW-DF2": -1.84, "RPBE": -1.13, "ωB97M-V": -2.02}], "agreement": {"margin": 0.03, "all methods but CCSD(T) on a cluster and RPBE": {"on_each_member's_sign": {"agree": 2, "disagree": 0}, "on_each_pair's_order": {"agree": 0, "disagree": 0, "too_close_to_tell": 1}}, "all methods": {"on_each_member's_sign": {"agree": 2, "disagree": 0}, "on_each_pair's_order": {"agree": 0, "disagree": 1}}, "HSE06-D3(BJ) against r²SCAN+rVV10": {"on_each_member's_sign": {"agree": 2, "disagree": 0}, "on_each_pair's_order": {"agree": 1, "disagree": 0}, "mean_difference": -0.05, "mean_absolute_difference_as_percent_of_the_mean_size": 2.3, "mean_absolute_difference_in_changes_between_members_as_percent_of_their_mean_size": 0.0}, "rev-vdW-DF2 against r²SCAN+rVV10": {"on_each_member's_sign": {"agree": 2, "disagree": 0}, "on_each_pair's_order": {"agree": 0, "disagree": 0, "too_close_to_tell": 1}, "mean_difference": 0.395, "mean_absolute_difference_as_percent_of_the_mean_size": 17.8, "mean_absolute_difference_in_changes_between_members_as_percent_of_their_mean_size": 175.0}, "ωB97M-V against r²SCAN+rVV10": {"on_each_member's_sign": {"agree": 2, "disagree": 0}, "on_each_pair's_order": {"agree": 1, "disagree": 0}, "mean_difference": 0.16, "mean_absolute_difference_as_percent_of_the_mean_size": 7.2, "mean_absolute_difference_in_changes_between_members_as_percent_of_their_mean_size": 100.0}, "CCSD(T) on a cluster against r²SCAN+rVV10": {"on_each_member's_sign": {"agree": 2, "disagree": 0}, "on_each_pair's_order": {"agree": 1, "disagree": 0}, "mean_difference": 0.045, "mean_absolute_difference_as_percent_of_the_mean_size": 2.0, "mean_absolute_difference_in_changes_between_members_as_percent_of_their_mean_size": 175.0}, "RPBE against r²SCAN+rVV10": {"on_each_member's_sign": {"agree": 2, "disagree": 0}, "on_each_pair's_order": {"agree": 0, "disagree": 1}, "mean_difference": 1.24, "mean_absolute_difference_as_percent_of_the_mean_size": 55.6, "mean_absolute_difference_in_changes_between_members_as_percent_of_their_mean_size": 825.0}}}]}